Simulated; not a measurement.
{"formula": "MgV6P4", "space_group": "P-6m2", "property": "magnetocrystalline anisotropy and orbital moments", "method": {"name": "r²SCAN with spin–orbit coupling, in the projected form, by second variation, summed by tetrahedra, without the spins' canting", "program": "dft", "known_error": "On 20 ferromagnetic metals in our tests, given their measured structures and orders, it had the measured easy direction for 16 and the anisotropy constant within a factor of two for 10, but another order can reverse its sign. r²SCAN has no unique form for spins that can tilt. On 60 random magnets with small cells, in the DFT code but with smearing, older PAW data and coarser k-meshes, the spin–orbit part in its multicollinear form, which we trust less, differed from the projected form's by a median of 21%, and had the other sign for 6."}, "notes": ["In the calculated order, spins are opposed in all of the V1–V2 pairs at 2.74 Å and in none of the V2–V2 pairs at 2.91 Å. An element's sites are numbered as they come in the structure. The real crystal's pattern can be another.", "The anisotropy is for 0 K, and includes the dipolar energy. We haven't tested the orbital moments against measurements.", "The remaining notes are on the crystal's structure and ground state.", "r²SCAN can give a metal moments that are too large, or that the real one lacks, and can choose the wrong order."], "caution": "Some of these results are doubtful; see the notes after them.", "structure": {"cell": {"a": 7.312, "c": 3.262}, "sites": [["Mg", "1a", 0, 0, 0], ["V", "3j", 0.5298, 0.4702, 0], ["V", "3k", 0.2005, 0.7995, 0.5], ["P", "1c", "1/3", "2/3", 0], ["P", "3k", 0.8192, 0.1808, 0.5]], "relaxed_in": "r²SCAN", "starting_structure": "a calculated one from the Open Quantum Materials Database"}, "values": {"anisotropy_constant_MJ_per_m3": 0.084, "anisotropy_energy_meV_per_magnetic_atom": 0.013, "easy_axis": "c", "direction_is_clear_of_the_k_point_error": false, "spin_magnetisation_T": 0.13, "orbital_moments_μB": {"spins along c": {"V1": -0.011, "V2": -0.014}, "spins along a": {"V1": -0.007, "V2": -0.01}}}, "ground_state": {"method": "r²SCAN", "program": "dft", "energy_above_hull_meV_per_atom": 93, "magnetic_order": "ferrimagnetic", "kind_of_order_is_decided_in_this_method": false}, "notes_on_the_results": {"notes": ["Spin–orbit coupling is added to the collinear state by second variation. In r²SCAN the spin moments within atomic spheres are Mg 0.06, V1 −0.77, V2 1.11, P2 0.04 μB.", "The easy axis comes out as c. Spins at right angles to it, along a, cost 0.0133 meV per magnetic atom more, so K = 0.084 MJ/m³, to within about 0.059 from the k-points and how they are summed. K is too near its error, so which direction is easier isn't settled.", "In meV per magnetic atom, the energy along a less that along c is made of +0.0108 from spin–orbit coupling in second variation with smearing, +0.0006 from removing the smearing and +0.0019 from the dipolar fields between the atoms (without a sample's shape). Half the change in each element's spin–orbit energy is Mg +0.0000, V +0.0099, P +0.0007. That splits what two elements cause together equally between them, and would add up to the first part if second order were exact.", "Orbital moments are means over a site's atoms, projected on orthogonalised (Löwdin) atomic orbitals, in second variation, and positive where parallel to the atom's spin.", "The anisotropy field 2|K|/M would be 1.68 T and the hardness 2.59, but no field, magnetic hardness or energy product is given as a value, since K's sign isn't settled.", "The dipolar part is summed over the spin density of the run without spin–orbit coupling. It leaves out each atom's field on itself, taking an atom to be all the points that lie nearest to it. With touching spheres as the atoms, it would be +0.0016 meV per magnetic atom, in place of +0.0019.", "In its projected form, r²SCAN sees the spin density only along the direction that is being tested, so a tilt of the spins away from that direction has no exchange field. Symmetry lets the spins cant when they lie along some of these directions. The projected form leaves out the energy of that canting, which can exceed the whole anisotropy, and reverse its sign.", "The finest k-mesh has 2,400 points. The directions' energies are summed on it by tetrahedra, which have no smearing but converge more slowly with the k-mesh. The density, the spin and orbital moments and the elements' shares have a Gaussian smearing of 0.1 eV. The PAW data and the cutoff, of 429 eV, are the defaults of the DFT code.", "The remaining notes are on the crystal's structure and ground state.", "The magnetic order is undecided, since the lowest states are too close to rank with confidence."]}, "run_times": {"this_property": ["r²SCAN single point (11 atoms, 300 k-points, spin-polarised): 27 s on 4 vCPUs (Intel Xeon).", "NumPy and SciPy, dipolar sum over the spin density: 7 s on 4 vCPUs (Intel Xeon).", "r²SCAN single point with force-theorem magnetic anisotropy, continued from the converged state (11 atoms, 300 k-points, 2,400-point k-mesh for the non-self-consistent bands, spin-polarised): 3.1 min on 4 vCPUs (Intel Xeon).", "Together these used 15 vCPU-minutes."]}}